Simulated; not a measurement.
{"series": "RuF5* → RuF4* + F*, on the clean faces of conductors", "what_changes": "the face", "about": "These values are gathered from the members' own records, and the series may have further members that aren't given here. A pair of members is compared in the methods that have both. The methods disagree on it if two put it in opposite orders, each by more than any stated margin, and it's otherwise too close to tell if one is within that margin. Signs are counted likewise. A percentage is null where the mean size is within the margin. Agreement between methods doesn't show that they're right.", "quantities": [{"quantity": "the reaction's energy, in eV", "methods_and_checks": ["Plane-wave PAW DFT. rev-vdW-DF2 made the structures and vibrations, from starts that learned potentials proposed, and r²SCAN+rVV10, optB88-vdW and RPBE are single points on those structures. optB88-vdW is close kin to rev-vdW-DF2, so their agreement shows little, and RPBE has no dispersion, so it binds large fragments too weakly. A star marks what is adsorbed. Each fragment is alone in its cell on a clean face, where a film that grows is crowded and rough. Energies are electronic, with no zero-point energy unless they say so. Against 9 binding energies of H, O and small molecules on Ru, Rh and Ir, derived from measurements, the mean absolute error was 0.33 eV (29% of the mean size) in rev-vdW-DF2, 0.49 (43%) in r²SCAN+rVV10, 0.33 (29%) in optB88-vdW and 0.29 (25%) in RPBE. In rev-vdW-DF2, all of them were too strong. RPBE's error is mostly that of NH₃ and two alkanes, which it binds too weakly or not at all. In rev-vdW-DF2, 7 differences between them of over 0.2 eV (0.61 on average) were 25% off, and 100% had the right sign. So rev-vdW-DF2 missed our pass mark (0.2 eV and 25%, with differences under 50% off and 85% right in sign). Trends between faces are barely tested. No measured case had a halogen, a precursor or a large ligand, or was on Mo or a compound. In all 26 whole reactions that were checked against tabulated enthalpies (of metal halides, carbonyls and RuO₄), all four methods put the way from the gaseous precursor to the film too far uphill, by a mean 1.6 to 1.9 eV a molecule (47% to 57% of the mean size). Their spread doesn't show this error, and how it's shared among the steps is unknown."], "members": [{"member": "CsCl-type RuSi(110)", "rev-vdW-DF2": -0.75, "r²SCAN+rVV10": -0.25, "optB88-vdW": -0.79, "RPBE": -0.36}, {"member": "Ru(0001)", "rev-vdW-DF2": -0.36, "r²SCAN+rVV10": -0.39, "optB88-vdW": -0.43, "RPBE": -0.24}, {"member": "RuAl(100)", "rev-vdW-DF2": -1.83, "r²SCAN+rVV10": -1.8, "optB88-vdW": -1.89, "RPBE": -1.83}, {"member": "RuAl(110)", "note": "RuF4* has a moment, but r²SCAN+rVV10 would make the whole slab a magnet. So that method ran without spin, and its energy includes rev-vdW-DF2's change with spin, of -0.00 eV.", "rev-vdW-DF2": -1.02, "r²SCAN+rVV10": -0.94, "optB88-vdW": -1.07, "RPBE": -0.89}], "agreement": {"margin": 0.05, "all methods but RPBE": {"on_each_member's_sign": {"agree": 4, "disagree": 0}, "on_each_pair's_order": {"agree": 5, "disagree": 1}}, "all methods": {"on_each_member's_sign": {"agree": 4, "disagree": 0}, "on_each_pair's_order": {"agree": 5, "disagree": 1}}, "r²SCAN+rVV10 against rev-vdW-DF2": {"on_each_member's_sign": {"agree": 4, "disagree": 0}, "on_each_pair's_order": {"agree": 5, "disagree": 1}, "mean_difference": 0.145, "mean_absolute_difference_as_percent_of_the_mean_size": 16.2, "mean_absolute_difference_in_changes_between_members_as_percent_of_their_mean_size": 35.0}, "optB88-vdW against rev-vdW-DF2": {"on_each_member's_sign": {"agree": 4, "disagree": 0}, "on_each_pair's_order": {"agree": 6, "disagree": 0}, "mean_difference": -0.055, "mean_absolute_difference_as_percent_of_the_mean_size": 5.6, "mean_absolute_difference_in_changes_between_members_as_percent_of_their_mean_size": 2.1}, "RPBE against rev-vdW-DF2": {"on_each_member's_sign": {"agree": 4, "disagree": 0}, "on_each_pair's_order": {"agree": 6, "disagree": 0}, "mean_difference": 0.16, "mean_absolute_difference_as_percent_of_the_mean_size": 16.2, "mean_absolute_difference_in_changes_between_members_as_percent_of_their_mean_size": 25.2}}}, {"quantity": "the barrier, as the rise from the reactants to the highest of them, the top and the products, in eV", "methods_and_checks": ["Plane-wave PAW DFT. rev-vdW-DF2 made the structures and vibrations, from starts that learned potentials proposed, and r²SCAN+rVV10, optB88-vdW and RPBE are single points on those structures. optB88-vdW is close kin to rev-vdW-DF2, so their agreement shows little, and RPBE has no dispersion, so it binds large fragments too weakly. A star marks what is adsorbed. Each fragment is alone in its cell on a clean face, where a film that grows is crowded and rough. Energies are electronic, with no zero-point energy unless they say so. Against 15 barriers of small molecules on Ru, Rh, Ir and NiAl, derived from measurements (three are those of functionals that match molecular beams, one of them RPBE), the mean absolute error was 0.41 eV (46% of the mean size) in rev-vdW-DF2, 0.50 (55%) in r²SCAN+rVV10, 0.35 (39%) in optB88-vdW and 0.16 (18%) in RPBE. On average rev-vdW-DF2 put the 7 from the gas 0.56 eV (77%) too low, the 5 splittings on the surface 0.29 eV (31%) too low and the 3 recombinations 0.28 eV (22%) too high. In rev-vdW-DF2, 29 differences between them of over 0.2 eV (0.87 on average) were 58% off, and 86% had the right sign. So rev-vdW-DF2 missed our pass mark (0.2 eV and 25%, with differences under 50% off and 85% right in sign). RPBE met it. Trends between faces are barely tested. No measured case had a halogen, a precursor or a large ligand, or was on Mo or a silicide. In all 26 whole reactions that were checked against tabulated enthalpies (of metal halides, carbonyls and RuO₄), all four methods put the way from the gaseous precursor to the film too far uphill, by a mean 1.6 to 1.9 eV a molecule (47% to 57% of the mean size). Their spread doesn't show this error, and how it's shared among the steps is unknown."], "members": [{"member": "CsCl-type RuSi(110)", "rev-vdW-DF2": 0.56, "r²SCAN+rVV10": 0.78, "optB88-vdW": 0.89, "RPBE": 0.99}, {"member": "Ru(0001)", "rev-vdW-DF2": 0.29, "r²SCAN+rVV10": 0.39, "optB88-vdW": 0.28, "RPBE": 0.26}, {"member": "RuAl(100)", "note": "On PET-MAD the molecule broke as it landed in 50 of 112 tries, so it probably also has a faster way to split than this one.", "rev-vdW-DF2": 0.65, "r²SCAN+rVV10": 0.72, "optB88-vdW": 0.62, "RPBE": 0.56}, {"member": "RuAl(110)", "note": "Further bonds part past its top. RuF4* has a moment, but r²SCAN+rVV10 would make the whole slab a magnet. So that method ran without spin, and its energy includes rev-vdW-DF2's change with spin, of -0.00 eV. The top has a moment, but r²SCAN+rVV10 would make the whole slab a magnet. So that method ran without spin, and its energy includes rev-vdW-DF2's change with spin, of -0.02 eV. On PET-MAD the molecule broke as it landed in 61 of 112 tries, so it probably also has a faster way to split than this one.", "rev-vdW-DF2": 0.1, "r²SCAN+rVV10": 0.13, "optB88-vdW": 0.08, "RPBE": 0.04}], "agreement": {"margin": 0.05, "all methods but RPBE": {"on_each_member's_sign": {"agree": 4, "disagree": 0}, "on_each_pair's_order": {"agree": 5, "disagree": 1}}, "all methods": {"on_each_member's_sign": {"agree": 3, "disagree": 0, "too_close_to_tell": 1}, "on_each_pair's_order": {"agree": 5, "disagree": 1}}, "r²SCAN+rVV10 against rev-vdW-DF2": {"on_each_member's_sign": {"agree": 4, "disagree": 0}, "on_each_pair's_order": {"agree": 5, "disagree": 1}, "mean_difference": 0.105, "mean_absolute_difference_as_percent_of_the_mean_size": 26.2, "mean_absolute_difference_in_changes_between_members_as_percent_of_their_mean_size": 31.2}, "optB88-vdW against rev-vdW-DF2": {"on_each_member's_sign": {"agree": 4, "disagree": 0}, "on_each_pair's_order": {"agree": 5, "disagree": 1}, "mean_difference": 0.0675, "mean_absolute_difference_as_percent_of_the_mean_size": 24.4, "mean_absolute_difference_in_changes_between_members_as_percent_of_their_mean_size": 56.8}, "RPBE against rev-vdW-DF2": {"on_each_member's_sign": {"agree": 3, "disagree": 0, "too_close_to_tell": 1}, "on_each_pair's_order": {"agree": 5, "disagree": 1}, "mean_difference": 0.0625, "mean_absolute_difference_as_percent_of_the_mean_size": 38.1, "mean_absolute_difference_in_changes_between_members_as_percent_of_their_mean_size": 82.8}}}]}